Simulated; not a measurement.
{"formula": "NaBaCrF6", "space_group": "P312", "property": "band gap", "method": {"name": "HSE06, without phonons or spin–orbit coupling", "program": "dft", "known_error": "In our tests on 44 magnetic insulators of 3d metals, HSE06 missed the measured gap, mostly an edge of absorption, by 0.7 eV on average, and was usually too wide."}, "notes": ["The least direct gap is taken within one spin.", "HSE06's band edges were sought on its k-mesh, at points where the ground state's bands lie at or near their edges, and where its own levels pointed to a narrower gap. So a place that symmetry doesn't fix is usually taken from those bands, and is only rough.", "Excitations within a partly filled d shell can absorb light far below this gap.", "Coordinates of k are in the reciprocal axes of the conventional cell.", "The remaining notes are on the crystal's structure and ground state.", "r²SCAN+U can choose the wrong magnetic order, or give one to a crystal that really has none."], "caution": "The crystal's structure or ground state is in some doubt; see the notes after the results.", "values": {"band_gap_eV": 5.95, "gap_type": "indirect", "valence_top_at": "L", "conduction_bottom_at": "near k = (0.34, 0.31, 0.12)", "least_direct_gap_eV": 5.99, "least_direct_gap_at": "L", "sizes_of_the_largest_moments_within_atomic_spheres_μB": {"Cr": 2.44}}, "structure": {"cell": {"a": 5.566, "c": 5.411}, "sites": [["Na", "1a", 0, 0, 0], ["Ba", "1d", "1/3", "2/3", 0.5], ["Cr", "1e", "2/3", "1/3", 0], ["F", "6l", 0.3785, 0.0568, 0.7968]], "relaxed_in": "r²SCAN+U (U = 1 eV on Cr)", "starting_structure": "a calculated one from the Alexandria database"}, "ground_state": {"method": "r²SCAN+U", "program": "dft", "energy_above_hull_meV_per_atom": 29, "band_gap_eV": 4.2, "magnetic_order": "ferromagnetic", "kind_of_order_is_decided_in_this_method": false}, "notes_on_the_results": {"notes": ["Both edges belong to the majority spin.", "The remaining notes are on the crystal's structure and ground state.", "The crystal lies 29 meV per atom above another structure of this formula, one from the Materials Project in space group Pna2_1.", "The magnetic order is undecided, since the lowest states are too close to rank with confidence.", "The gap depends on the order: in r²SCAN+U and on the same k-points, another state, with opposed spins and no net moment, has a gap that is 0.07 eV wider."]}, "run_times": {"this_property": ["HSE06 single point with band energies (9 atoms, 4×4×4 k-mesh, bands at 4 k-points, spin-polarised): 39 s on 16 vCPUs (AMD EPYC)."]}}